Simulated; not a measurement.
{"formula": "NdPdBi", "space_group": "F-43m", "property": "Seebeck coefficient against doping and temperature", "of": {"carriers": "electrons"}, "method": {"name": "Boltzmann equation at a constant relaxation time, on HSE06's bands without spin–orbit coupling, as our own script fitted them to its levels and r²SCAN's", "program": "Our DFT code and BoltzTraP2 26.3.1", "known_error": "In our tests on five undoped semimetals at 300 K, it had the wrong sign in two, and missed the measured coefficients by 8 to 79 μV/K, while it gave another, Fe₂VAl, a false gap of about 1 eV. In later tests with our DFT code on ScAs and WSi₂, whose bands overlap by over 1 eV, it had the right signs, and missed their small coefficients by up to 7 μV/K. In our tests on 16 doped crystals with gaps under 1 eV in r²SCAN, it missed 66 measured coefficients by 20 μV/K in the median, and nine in ten by under 70. Those tests were with spin–orbit coupling."}, "notes": ["BoltzTraP2 interpolated the bands from 168 k-points that symmetry leaves distinct, and misses further points near the edges by about 1 meV.", "In an intermetallic compound of a transition metal, HSE06 can make the gap far too wide.", "The undoped values hang on the gap, and the coefficient above all on the assumption that electrons and holes have the same relaxation time. At 300 K they hold only for a perfect crystal, since a real one's defects can outnumber so few carriers.", "Each mass is that of one parabolic band with as many electrons and the same conductivity or Seebeck coefficient. Those are of the electrons alone, and count the undoped crystal's own among them.", "While one sign of carrier conducts, the coefficient depends on how the relaxation time changes with energy, and not on its length. The second set of values has scattering in proportion to the density of states, which in doped crystals missed measurements by more, nearly always falling short, and sometimes had the wrong sign.", "The highest power factor is sought among the dopings of 10¹⁷ to 10²¹ per cm³ that give the coefficient the carriers' own sign, and leave the Fermi level within 0.5 eV of the gap.", "Doping only moves the Fermi level in the static crystal's bands, which is crude at 10²¹ per cm³. Phonon drag and polarons are left out, and whether the crystal can be so doped or so heated isn't calculated.", "The remaining notes are on the crystal's structure and ground state.", "Nd is calculated as trivalent, with its 4f electrons held in the core, so their moment and levels are left out. Its PAW file is pslibrary's, regenerated with an added f projector that was set by agreement with VASP.", "Without spin–orbit coupling, the gap in r²SCAN+rVV10 of a compound of Pb, Bi or Po can be far wider than the real one, as it is in PbTe and Bi₂Te₃."], "caution": "Some of these results are doubtful; see the notes after them.", "values": {"net_doping_per_cm3": [1e+18, 1e+19, 1e+20, 1e+21], "seebeck_coefficient_microvolt_per_K": {"300 K": [-562, -367, -175, -41], "600 K": [-2, -348, -246, -79], "900 K": [30, -72, -268, -112]}, "seebeck_coefficient_with_scattering_by_density_of_states_microvolt_per_K": {"300 K": [-517, -341, -152, -28], "600 K": [263, -100, -215, -56], "900 K": [194, 158, -175, -80]}, "conductivity_over_relaxation_time_1e18_per_ohm_m_s": {"300 K": [0.068, 0.67, 6.8, 66], "600 K": [0.45, 0.78, 6.7, 65], "900 K": [2.3, 2.3, 6.9, 64]}, "undoped_seebeck_coefficient_microvolt_per_K": {"300 K": 178, "600 K": 76, "900 K": 41}, "undoped_seebeck_coefficient_with_scattering_by_density_of_states_microvolt_per_K": {"300 K": 540, "600 K": 283, "900 K": 196}, "undoped_conductivity_over_relaxation_time_1e18_per_ohm_m_s": {"300 K": 0.0067, "600 K": 0.47, "900 K": 2.4}, "undoped_carriers_of_each_sign_per_cm3": {"300 K": 3.2e+16, "600 K": 2.4e+18, "900 K": 1.3e+19}, "fermi_level_above_the_conduction_band_bottom_eV": {"300 K": [-0.11, -0.05, 0.02, 0.22], "600 K": [-0.21, -0.14, -0.02, 0.21], "900 K": [-0.24, -0.21, -0.07, 0.2]}, "conductivity_mass_in_electron_masses": {"300 K": [0.42, 0.42, 0.42, 0.43], "600 K": [0.42, 0.42, 0.42, 0.43], "900 K": [0.43, 0.43, 0.43, 0.44]}, "seebeck_mass_in_electron_masses": {"300 K": [1.7, 1.7, 1.7, 1.4], "600 K": [1.6, 1.6, 1.5, 1.4], "900 K": [1.5, 1.5, 1.5, 1.4]}, "highest_power_factor_over_relaxation_time_1e10_W_per_m_K2_s": {"300 K": 21, "600 K": 51, "900 K": 84}, "doping_at_that_power_factor_per_cm3": {"300 K": 1e+20, "600 K": 3e+20, "900 K": 6e+20}, "seebeck_coefficient_at_that_power_factor_microvolt_per_K": {"300 K": -151, "600 K": -149, "900 K": -148}, "gap_of_these_bands_eV": 0.35}, "structure": {"cell": {"a": 6.785}, "sites": [["Nd", "4a", 0, 0, 0], ["Pd", "4c", 0.25, 0.25, 0.25], ["Bi", "4b", 0.5, 0.5, 0.5]], "relaxed_in": "r²SCAN+rVV10", "starting_structure": "a calculated one from the Materials Project"}, "ground_state": {"method": "r²SCAN+rVV10", "program": "our DFT code", "energy_above_hull_meV_per_atom": 0, "magnetic_order_without_4f_moments": "none"}, "notes_on_the_results": {"notes": ["The bands are r²SCAN's, corrected by a fit to HSE06's own levels at 58 k-points. Near the edges the fit misses a point that is left out of it by about 1 meV, on average.", "The bands have a gap of 0.35 eV, against a gap of 0.24 eV in r²SCAN. The 4f electrons of Nd are held in the core. That leaves out their moments, which would scatter the carriers, and their levels, which may lie in the gap and trap them.", "Within 0.3 eV of their bottom, the conduction bands have minima at X (3 valleys). Valleys with a barrier of under 15 meV between them count as one.", "These bands leave out spin–orbit coupling, which our DFT code can't give with the PAW files that we made to hold 4f in the core. It would change the coefficient wherever it splits or moves a band's edge. In VASP's r²SCAN, the bands have a gap of 0.12 eV with it, and a gap of 0.25 eV without.", "The undoped crystal's own electrons and holes change the coefficient by 10 μV/K or more up to 10¹⁹ per cm³ at 600 K and up to 10²⁰ at 900 K, and the second set's often at heavier doping and lower temperature too. Those values, of which some even have their sign reversed, hang on the gap, and on giving electrons and holes the same relaxation time.", "The remaining notes are on the crystal's structure and ground state.", "Learned potentials relaxed some other structures of this formula and put them higher, and DFT didn't calculate them, so one may still be lower.", "A further run in VASP shows that spin–orbit coupling may open, close or invert a gap in the ground state."]}, "run_times": {"this_property": ["Our DFT code, r²SCAN single point, 2 runs (3 atoms): 3 s (5×5×5 k-mesh) and 5 s (8×8×8 k-mesh) on 4 vCPUs.", "Our DFT code, r²SCAN single point with band energies, 7 runs (3 atoms): from 3 s (7×7×7 k-mesh, bands at 11 k-points) to 11 s (7×7×7 k-mesh, bands at 68 k-points) on 4 vCPUs, summing to 58 s.", "Gaussian-process model of a hybrid's correction to the bands, 3 runs: 1 to 2 s each on 4 vCPUs (AMD EPYC), summing to 4 s.", "Our DFT code, HSE06 single point with band energies, 2 runs (3 atoms, 5×5×5 k-mesh, light settings): 88 s (bands at 28 k-points) and 1.8 min (bands at 20 k-points) on 16 vCPUs (AMD EPYC).", "BoltzTraP2, band interpolation and Boltzmann transport (3 atoms, 7 bands, 168 irreducible k-points): 16 s on 4 vCPUs (AMD EPYC).", "BoltzTraP2, band interpolation and search for valleys (3 atoms, 7 bands, 168 irreducible k-points): 16 s on 4 vCPUs (AMD EPYC).", "Together these used 59 vCPU-minutes."]}}